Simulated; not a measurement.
{"formula": "InIrO4", "space_group": "I4_1md", "property": "electric field gradients and quadrupole couplings", "method": {"name": "r²SCAN", "program": "dft", "known_error": "These runs use the DFT code's usual PAW data, as the ground state did."}, "notes": ["The gradients are for atoms at rest. Vzz is the tensor's principal value of largest size. A coupling is the size of eQVzz/h, for the isotope's tabulated quadrupole moment Q (Stone, IAEA, INDC(NDS)-0833, 2021). A site's number counts its element's sites in the structure's order.", "Spin–orbit coupling is left out, which can move the gradients at and beside In and Ir. In our tests it moved some heavy elements' by next to nothing, and Bi's in Bi₂Se₃ by over half.", "The gradients are those of the magnetic state, whose order, uneven filling of the orbitals or slight distortion can give a site a gradient or an asymmetry that the structure's symmetry forbids. Where it makes a site's atoms differ, the largest is given. An NQR line leaves out the hyperfine field of that order, which would split it.", "The gradient at Ir depends on how its open d shell is filled, which spin–orbit coupling, left out here, can change. In our tests on four salts of Fe with nearly degenerate d orbitals, the splittings were mostly 1.6 to 3 times too large.", "The remaining notes are on the crystal's structure and ground state.", "Without a U, r²SCAN can turn an insulating oxide or halide with moments into a metal.", "The magnetic orders were compared without spin–orbit coupling, which is strong on Ir, and can change which is lowest.", "r²SCAN can give a metal moments that are too large, or that the real one lacks, and can choose the wrong order."], "caution": "Some of these results are doubtful; see the notes after them.", "values": {"sites": {"In": {"Vzz_1e21_V_per_m2": 14.1, "asymmetry": 0.38, "isotope": "115In", "quadrupole_coupling_size_MHz": 263, "highest_NQR_line_MHz": 43.2}, "Ir": {"Vzz_1e21_V_per_m2": 33.9, "asymmetry": 0.24, "Vzz_axis": "at right angles to c (towards a neighbouring O)", "isotope": "191Ir", "quadrupole_coupling_size_MHz": 669, "highest_NQR_line_MHz": 337}, "O1": {"Vzz_1e21_V_per_m2": 9.89, "asymmetry": 0.11, "isotope": "17O", "quadrupole_coupling_size_MHz": 6.12, "highest_NQR_line_MHz": 1.83}, "O2": {"Vzz_1e21_V_per_m2": 7.95, "asymmetry": 0.64, "isotope": "17O", "quadrupole_coupling_size_MHz": 4.92, "highest_NQR_line_MHz": 1.38}}}, "structure": {"cell": {"a": 6.583, "c": 6.524}, "sites": [["In", "4a", 0, 0, 0], ["Ir", "4a", 0, 0, 0.4911], ["O", "8b", 0, 0.1869, 0.2666], ["O", "8b", 0, 0.1999, 0.7312]], "relaxed_in": "r²SCAN", "starting_structure": "a calculated one from the Alexandria database"}, "ground_state": {"method": "r²SCAN", "program": "dft", "energy_above_hull_meV_per_atom": 65, "magnetic_order": "antiferromagnetic"}, "notes_on_the_results": {"notes": ["By Löwdin's projections in the DFT code, Ir's d orbitals hold 6.77 electrons, and dxy + dx²−y² − (dxz + dyz)/2 − dz² is +0.43, with z along the axis of Vzz. These counts move charge from anions to cations, so they compare only between sites with like neighbours, and to about 0.03 electron. A positive imbalance makes Vzz more positive, but uneven p orbitals, which aren't counted, often outweigh it.", "The gradient at Ir is less sure than the known error says.", "At In, O1 and O2, a coarser mesh of k-points may change the gradient by up to a quarter, or by 0.04 × 10²¹ V/m² where it is small.", "The remaining notes are on the crystal's structure and ground state.", "Another structure of this formula, one from OQMD in space group P2_1/c, lies 40 meV per atom below the crystal.", "Spin–orbit coupling takes the ground state's density of states at the Fermi level from 0.06 to 0.08 per eV per atom.", "By the formula's charges, its Ir has four 5d electrons, and in an octahedron spin–orbit coupling usually leaves such an ion with no moment (J = 0). So the real crystal may well have no moments on Ir, and no order of them. In our tests K₂OsBr₆ and Ba₂YIrO₆ kept their moments even with the coupling, though both are really non-magnetic (Warzanowski et al., doi:10.1103/PhysRevB.108.125120, 2023; and Hammerath et al., arXiv:1707.06027, 2017)."]}, "run_times": {"this_property": ["r²SCAN single point with electric field gradients (12 atoms, 11×11×11 k-mesh, spin-polarised): 6.5 min on 4 vCPUs (Intel Xeon).", "r²SCAN single point with electric field gradients on a coarser k-mesh as a check (12 atoms, 9×9×9 k-mesh, spin-polarised): 4.4 min on 4 vCPUs (Intel Xeon).", "r²SCAN single point (12 atoms, 9×9×9 k-mesh, spin-polarised): 50 s on 16 vCPUs (AMD EPYC).", "Together these used 57 vCPU-minutes."]}}